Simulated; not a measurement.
{"formula": "Ba8ZrTi7O24", "space_group": "I4mm", "property": "orbital make-up of the electronic states", "method": {"name": "r²SCAN, with Löwdin's projections of the states", "program": "our DFT code", "known_error": "In our tests on 61 crystals, our DFT code and VASP agreed within 0.05 eV on a centre and 1 point on a share nine times in ten, but another choice of orbitals often changes a share by 10 to 60% of itself, and typically moves a centre by 0.1 eV, or by 0.3 for an early metal's d and 0.7 for a metal's p."}, "notes": ["Our DFT code projects the states on free atoms' orbitals, made orthogonal by Löwdin's method, and our own script averages over energy, so counts and shares are approximate.", "A shell's centre is the mean energy of the middle 80% of its filled states, over all its element's atoms, and its marks are the means around their 10% and 90% points. Its count includes its share of the bonds, so a formally empty shell has one too.", "What a shell has below the lowest energy that is counted, as in the 2s bands of N, O and F, is left out, so its count can be short.", "Energies are from the valence-band top, and states are counted down to −12 eV, or −17 for Ba 5p. A shell may have gaps between its marks, so its centre is a mean and needn't be a level. Weight in a distant band can pull a mark far out, and the centre too.", "The shares of the highest filled and the lowest empty state are means over any states that are degenerate with them. Those within 0.3 eV can differ, since a flatter band nearby can outweigh that state.", "The rest of the states lies in shells that aren't named, such as most elements' outer s, or in no orbital, as between the atoms. Most metals' empty p shells aren't projected on, so their neighbours' counts and shares take in part of that weight.", "The empty d shell of Ba is projected on for the shares, and not for the counts.", "The d shell of Ba is wide enough to take in part of the neighbours' states, so its weight in the filled states can be too high.", "These states are calculated without spin–orbit coupling, which would split Ba 5p.", "The remaining notes are on the crystal's structure and ground state.", "The gap in r²SCAN is typically 20 to 30% too narrow, by our tests."], "values": {"filled_shells": {"Ba 5p": {"electrons_per_atom": 5.9, "centre_eV": -10.28, "lower_mark_eV": -10.6, "upper_mark_eV": -8.5}, "Zr 4d": {"electrons_per_atom": 1.9, "centre_eV": -3.2, "lower_mark_eV": -5.4, "upper_mark_eV": -1.7}, "Ti 3d": {"electrons_per_atom": 2.0, "centre_eV": -3.0, "lower_mark_eV": -4.1, "upper_mark_eV": -1.7}, "O 2p": {"electrons_per_atom": 5.1, "centre_eV": -2.1, "lower_mark_eV": -3.8, "upper_mark_eV": -0.6}}, "shares_within_0.3_eV_of_the_valence_band_top_percent": {"O 2p": 97, "Ba 5d": 2, "the rest": 1}, "shares_within_0.3_eV_of_the_conduction_band_bottom_percent": {"Ti 3d": 93, "O 2p": 4, "Ba 5d": 2}, "shares_of_the_highest_filled_state_percent": {"O 2p": 99, "the rest": 1}, "shares_of_the_lowest_empty_state_percent": {"Ti 3d": 96, "Ba 5d": 3}}, "structure": {"cell": {"a": 8.01, "c": 16.438}, "sites": [["Ba", "8c", 0.2455, 0.2455, 0], ["Ba", "8c", 0.2481, 0.2481, 0.2528], ["Zr", "2a", 0, 0, 0.6266], ["Ti", "2a", 0, 0, 0.1312], ["Ti", "2a", 0, 0, 0.3795], ["Ti", "2a", 0, 0, 0.8773], ["Ti", "4b", 0, 0.5, 0.1321], ["Ti", "4b", 0, 0.5, 0.381], ["O", "2a", 0, 0, 0.2433], ["O", "2a", 0, 0, 0.4918], ["O", "2a", 0, 0, 0.7503], ["O", "2a", 0, 0, 0.9914], ["O", "4b", 0, 0.5, 0.2431], ["O", "4b", 0, 0.5, 0.4911], ["O", "8d", 0.2487, 0, 0.1222], ["O", "8d", 0.2489, 0, 0.3712], ["O", "8d", 0.2512, 0, 0.8719], ["O", "8d", 0.2592, 0, 0.6199]], "relaxed_in": "r²SCAN", "starting_structure": "an ordered model of a disordered alloy, made by putting other elements into a structure from the Materials Project or the Crystallography Open Database and relaxing it with the learned potential PET-OMat"}, "ground_state": {"method": "r²SCAN", "program": "our DFT code", "energy_above_hull_meV_per_atom": 5, "magnetic_order": "none"}, "notes_on_the_results": {"notes": ["The highest energy at which Ba 5p holds most of the states is −9.95 eV, and the next band begins 5.50 eV above that."]}, "run_times": {"this_property": ["Our DFT code, r²SCAN single point with density of states, 2 runs (40 atoms, 4×4×4 k-mesh, 8×8×8 k-mesh for the density of states): 1.7 to 1.9 min each on 16 vCPUs (AMD EPYC).", "Of these, the runs added for the analysis of the shells (methods run: r²SCAN) used 31 vCPU-minutes.", "Of these, the runs added for the analysis of the band edges (methods run: r²SCAN) used 27 vCPU-minutes.", "A calculation may also rest on runs that weren't added for it."]}}